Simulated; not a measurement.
{"formula": "CaNi5Ga2", "space_group": "Immm", "property": "relaxed structure and formation energy", "method": {"name": "r²SCAN", "program": "dft", "known_error": "On alloys and other crystals with few anions or none in our tests, it missed measured formation enthalpies by 0.05 eV per atom and volumes by 1.5% on average. Its competing phases and elements may have used any of our builds. Put on one zero, their energies agreed within 0.13 meV per atom in nine of ten, but about one magnetic run in fifty ended in another state."}, "notes": ["A learned potential took the relaxation's first steps, and DFT finished it. No distortion of lower symmetry was looked for, except any that an order of spins or orbitals brings, so the crystal may be unstable against one.", "The hull is built from a list of measured and predicted phases of these elements, in the same method. Most of those were relaxed by a learned potential and then loosely by DFT, which in a few left the potential's cell as it was.", "In our tests the cohesive energies of 22 transition metals missed by 0.4 eV per atom on average, and a compound carries its elements' errors in proportion.", "The states at the Fermi level are averaged over about 0.1 eV.", "A label such as Ni1 counts that element's sites, in the structure's order.", "The formation energy is relative to fcc Ca, ferromagnetic fcc Ni and α-Ga.", "Our list of phases has no other structure of this formula, so none was compared."], "values": {"formation_energy_eV_per_atom": -0.228, "energy_above_hull_meV_per_atom": 122, "cohesive_energy_eV_per_atom": 4.11, "band_gap_eV": 0.0, "states_at_fermi_level_per_eV_per_atom": 0.41, "unenhanced_sommerfeld_coefficient_mJ_per_K2_per_mol_of_atoms": 0.98, "density_g_per_cm3": 7.02, "volume_Å3_per_atom": 13.99, "magnetic_order": "none", "dimensions_of_bonding": 3, "is_polar": false, "nearest_neighbours_Å": {"Ni–Ga": 2.3, "Ca–Ga": 2.98}, "neighbours": {"Ca": "4 Ga at 2.98 Å and 10 Ni (8 at 3.05 and 2 at 3.30 Å)", "Ni1": "2 Ga at 2.30 Å (180° apart), 8 Ni at 2.54 Å and 2 Ca at 3.30 Å", "Ni2": "3 Ga (1 at 2.35 and 2 at 2.42 Å), 6 Ni (4 at 2.43 to 2.55 and 2 at 2.91 Å) and 2 Ca at 3.05 Å", "Ga": "7 Ni (1 at 2.30, 2 at 2.35 and 4 at 2.42 Å) and 2 Ca at 2.98 Å"}, "shortest_distances_of_other_pairs_Å": {"Ca–Ca": 3.64, "Ga–Ga": 3.64}, "lowest_mixture_of_other_formulas": [{"formula": "CaNi4Ga", "space_group": "Cmmm", "share_of_atoms": 0.375, "formation_energy_eV_per_atom": -0.284, "structure_is_by_analogy": true}, {"formula": "CaNi3Ga2", "space_group": "P6/mmm", "share_of_atoms": 0.375, "formation_energy_eV_per_atom": -0.461, "structure_is_from": "OQMD"}, {"formula": "Ni3Ga", "space_group": "Pm-3m", "share_of_atoms": 0.25, "formation_energy_eV_per_atom": -0.278, "structure_is_from": "the Materials Project"}], "energy_above_that_mixture_meV_per_atom": 122}, "structure": {"cell": {"a": 3.644, "b": 6.595, "c": 9.314}, "sites": [["Ca", "2a", 0, 0, 0], ["Ni", "2d", 0.5, 0, 0.5], ["Ni", "8l", 0, 0.1845, 0.3629], ["Ga", "4j", 0.5, 0, 0.2533]], "relaxed_in": "r²SCAN", "before_relaxation": {"source": "a calculated one from the Alexandria database", "space_group": "Immm", "cell": {"a": 3.666, "b": 6.698, "c": 9.426}, "sites": [["Ca", "2a", 0, 0, 0], ["Ni", "2d", 0.5, 0, 0.5], ["Ni", "8l", 0, 0.1853, 0.3634], ["Ga", "4j", 0.5, 0, 0.2526]]}}, "notes_on_the_results": {"notes": ["No lower state came from starting with parallel spins."]}, "run_times": {"relaxation_and_ground_state": ["The learned potential PET-OMat, first guess at the structure, which DFT may not use (8 atoms): 7 s on 4 vCPUs (Intel Xeon).", "r²SCAN single point, 5 runs (8 atoms): from 13 s (288 k-points, spin-polarised, light settings) to 36 s (864 k-points) on 4 vCPUs, summing to 97 s.", "r²SCAN relaxation (8 atoms, 320 k-points, 6 steps): 11 s on 16 vCPUs (Intel Xeon).", "r²SCAN single point with band energies (8 atoms, 432 k-points, bands at 323 k-points): 14 s on 16 vCPUs (AMD EPYC).", "Together these used 14 vCPU-minutes."]}}